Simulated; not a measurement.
{"formula": "Rb2ScGaBr6", "space_group": "R-3", "property": "spin–orbit splittings at the band edges", "method": {"name": "r²SCAN with spin–orbit coupling", "program": "dft", "known_error": "In our tests on 11 semiconductors with no atom heavier than tellurium, r²SCAN's split-off energies were typically 5% under the measured ones (in Carrier and Wei, arXiv:cond-mat/0403409), while its gaps are usually too narrow, and its spin splittings have had only one test against measurement (Sakano et al., arXiv:1205.3005)."}, "notes": ["The bands, and so the gap, were made self-consistent with spin–orbit coupling, with no atom moved.", "The crystal has an inversion, which with time reversal keeps every level twofold, so no band's spins are split.", "Coordinates of k are in the reciprocal axes of the conventional cell.", "The remaining notes are on the crystal's structure and ground state.", "The gap of a halide in r²SCAN+rVV10 is typically 25 to 35% too narrow, by our tests."], "values": {"r²SCAN_gap_without_the_coupling_eV": 2.61, "r²SCAN_gap_with_the_coupling_eV": 2.59, "valence_top_at": "zone-boundary point k = (0.5, 0, 0.5)", "conduction_bottom_at": "zone-boundary point k = (0.5, 0, 0.5)", "valence_spin_splitting_meV": 0, "valence_spin_splitting_coefficient_α_eV_Å": 0, "conduction_spin_splitting_meV": 0, "conduction_spin_splitting_coefficient_α_eV_Å": 0}, "structure": {"cell": {"a": 7.987, "c": 18.179}, "sites": [["Rb", "6c", 0, 0, 0.251], ["Sc", "3a", 0, 0, 0], ["Ga", "3b", 0, 0, 0.5], ["Br", "18f", 0.0297, 0.4442, 0.7496]], "relaxed_in": "r²SCAN+rVV10", "starting_structure": "a calculated one from the Open Quantum Materials Database"}, "ground_state": {"method": "r²SCAN+rVV10", "program": "dft", "energy_above_hull_meV_per_atom": 60, "magnetic_order": "none"}, "notes_on_the_results": {"notes": ["Without the coupling, the conduction edge at the zone-boundary point k = (0.5, 0, 0.5) has three levels within 241 meV. With it, the second pair of levels there lies 149 meV higher than the first, and the third 244 meV higher. The closest fit to one threefold level has a split-off energy of 36 meV. That doesn't count as a value, since unrelated levels can fit so small an energy by chance.", "Without the coupling, the valence edge isn't a threefold level that lies clear of the other bands, so it gets no split-off energy."]}, "run_times": {"this_property": ["r²SCAN single point, 2 runs (10 atoms): 5 s (3×3×3 k-mesh) and 8 s (5×5×5 k-mesh) on 4 vCPUs (AMD EPYC).", "r²SCAN single point with band energies, 2 runs (10 atoms, 3×3×3 k-mesh): 14 s (bands at 27 k-points) and 18 s (bands at 47 k-points) on 4 vCPUs (Intel Xeon).", "r²SCAN+SOC single point with band energies (10 atoms, 3×3×3 k-mesh, with a search for the band edges over many further k-points): 6 s on 16 vCPUs (Intel Xeon).", "Together these used 4.6 vCPU-minutes."]}}